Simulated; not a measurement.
{"formula": "HgIn2Se4", "space_group": "I-4", "property": "effective masses", "method": {"name": "r²SCAN+rVV10 without spin–orbit coupling or phonons, as the bare bands' conductivity masses, averaged over each edge's carriers at 300 K", "program": "The DFT code and BoltzTraP2 26.3.1", "known_error": "In our tests against HSE06 with spin–orbit coupling, r²SCAN's mean masses were 8% off for the electrons of 12 semiconductors and 13% off for the holes of nine, which were mostly too light."}, "notes": ["A carrier's mass is the harmonic mean over directions.", "The distance to the next band is the least at one k-point, among the states within 0.1 eV of the edge.", "Spin–orbit coupling on its heavy atoms can change the masses markedly.", "Spin–orbit coupling splits a degenerate valence top, and can make the holes' density-of-states mass lighter.", "The remaining notes are on the crystal's structure and ground state.", "Without spin–orbit coupling, a narrow gap in r²SCAN+rVV10 of a compound of Sb, Te, Hg or Tl can be too wide as well as too narrow.", "With spin–orbit coupling a gap in r²SCAN+rVV10 is usually too narrow, so it needn't be nearer the real one than the gap without."], "values": {"electron_mass_mₑ": 0.12, "electron_masses_by_direction_mₑ": {"in the ab plane": 0.11, "along c": 0.16}, "electron_density_of_states_mass_mₑ": 0.12, "effective_density_of_conduction_states_at_300_K_per_cm3": 1e+18, "conduction_bottom_at": "Γ", "distance_to_the_next_conduction_band_eV": 1.79, "hole_mass_mₑ": 0.64, "hole_masses_by_direction_mₑ": {"in the ab plane": 0.6, "along c": 0.74}, "hole_density_of_states_mass_mₑ": 1.4, "effective_density_of_valence_states_at_300_K_per_cm3": 4e+19, "valence_top_at": "Γ", "distance_to_the_next_valence_band_eV": 0.0}, "structure": {"cell": {"a": 5.877, "c": 11.575}, "sites": [["Hg", "2a", 0, 0, 0], ["In", "2b", 0, 0, 0.5], ["In", "2c", 0, 0.5, 0.25], ["Se", "8g", 0.2217, 0.2674, 0.639]], "relaxed_in": "r²SCAN+rVV10", "starting_structure": "a measured one from the Crystallography Open Database"}, "ground_state": {"method": "r²SCAN+rVV10", "program": "dft", "energy_above_hull_meV_per_atom": 0, "magnetic_order": "none"}, "notes_on_the_results": {"notes": ["Two bands meet at the valence top."]}, "run_times": {"this_property": ["r²SCAN+rVV10 single point with band energies (7 atoms, 128 k-points, bands at 39 k-points): 16 s on 4 vCPUs (AMD EPYC).", "r²SCAN+rVV10 single point with band energies, 5 runs (7 atoms, 128 k-points): from 11 s to 18 s (both of those: bands at 320 k-points) on 16 vCPUs (AMD EPYC), summing to 74 s.", "BoltzTraP2, band interpolation and Boltzmann transport (7 atoms, 4 bands, 732 irreducible k-points): 29 s on 4 vCPUs (AMD EPYC).", "Together these used 23 vCPU-minutes."]}}